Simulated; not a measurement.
{"formula": "LaCu4Si2", "space_group": "Cmmm", "property": "plasma frequency and Fermi velocity", "method": {"name": "r²SCAN", "program": "The DFT code and BoltzTraP2 26.3.1", "known_error": "In our tests on 28 metals, its plasma frequencies missed the measured ones by 13% in the median and were mostly too high, most of all in the magnets Fe and FeSn, at 1.7 and 2.6 times the measured."}, "notes": ["BoltzTraP2 interpolated the bands from 318 irreducible k-points. The sums over the Fermi surface are at 300 K, without spin–orbit coupling. The plasma frequency is Drude's, unscreened. All electrons are taken to have one mean free path λ, which isn't calculated. Correlations that make electrons heavier are left out."], "structure": {"cell": {"a": 4.138, "b": 12.614, "c": 4.156}, "sites": [["La", "2a", 0, 0, 0], ["Cu", "4i", 0, 0.3091, 0], ["Cu", "4j", 0, 0.1927, 0.5], ["Si", "4j", 0, 0.4003, 0.5]], "relaxed_in": "r²SCAN", "starting_structure": "a calculated one from the Alexandria database"}, "values": {"plasma_frequency_eV": 5.67, "rms_fermi_velocity_1e5_m_per_s": 8.11, "resistivity_times_mean_free_path_1e-16_ohm_m2": 12.7, "lowest_plasma_frequency_eV": 5.25, "highest_plasma_frequency_eV": 6.24, "resistivity_times_mean_free_path_along_best_axis_1e-16_ohm_m2": 11.4, "resistivity_times_mean_free_path_along_worst_axis_1e-16_ohm_m2": 14.2}, "ground_state": {"method": "r²SCAN", "program": "dft", "energy_above_hull_meV_per_atom": 44, "magnetic_order": "none"}, "notes_on_the_results": {"notes": ["The plasma frequency is 6.24 eV along b, 5.46 along a and 5.25 along c, with a root mean square of 5.67. On their own k-mesh, these sums have 0.29 states per eV and atom at the Fermi level.", "The resistivity times λ is 11.4 × 10⁻¹⁶ Ω m² along b, 12.9 along a and 14.2 along c, with a harmonic mean of 12.7."]}, "run_times": {"this_property": ["r²SCAN single point with band energies (7 atoms, 400 k-points, bands at 132 k-points): 13 s on 4 vCPUs (AMD EPYC).", "r²SCAN single point with band energies, 2 runs (7 atoms, 400 k-points): 6 s (bands at 318 k-points) and 9 s (bands at 320 k-points) on 16 vCPUs (AMD EPYC).", "BoltzTraP2, band interpolation and Boltzmann transport, 2 runs (7 atoms, 4 bands): 8 s (132 irreducible k-points) and 12 s (318 irreducible k-points) on 4 vCPUs (Intel Xeon).", "Together these used 6.2 vCPU-minutes."]}}